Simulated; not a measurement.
{"formula": "NbAuAl", "space_group": "P-6m2", "property": "relaxed structure and formation energy", "method": {"name": "r²SCAN", "program": "our DFT code", "known_error": "On alloys and other crystals with few anions or none in our tests, it missed measured formation enthalpies by 0.05 eV per atom and volumes by 1.5% on average. Its competing phases and elements may have used any of our builds. Put on one zero, their energies agreed within 0.13 meV per atom in nine of ten, but about one magnetic run in fifty ended in another state."}, "notes": ["A learned potential took the relaxation's first steps, and DFT finished it. No distortion of lower symmetry was looked for, except any that an order of spins or orbitals brings, so the crystal may be unstable against one.", "The values with spin–orbit coupling rest on a further run, with no atom moved. All the others leave it out. In our tests on six compounds, our DFT code and VASP differed by 0.01 eV per atom on average in the coupling's effect on the formation energy.", "The hull is built from a list of measured and predicted phases of these elements, in the same method. Most of those were relaxed by a learned potential and then loosely by DFT, which in a few left the potential's cell as it was.", "In our tests the cohesive energies of 22 transition metals missed by 0.4 eV per atom on average, and a compound carries its elements' errors in proportion.", "The states at the Fermi level are averaged over about 0.1 eV.", "The formation energy is relative to bcc Nb, fcc Au and fcc Al."], "values": {"formation_energy_eV_per_atom": -0.29, "energy_above_hull_meV_per_atom": 113, "cohesive_energy_eV_per_atom": 4.77, "band_gap_eV": 0.0, "states_at_fermi_level_per_eV_per_atom": 0.64, "unenhanced_sommerfeld_coefficient_mJ_per_K2_per_mol_of_atoms": 1.51, "density_g_per_cm3": 10.4, "volume_Å3_per_atom": 16.86, "magnetic_order": "none", "formation_energy_with_spin_orbit_eV_per_atom": -0.32, "band_gap_with_spin_orbit_eV": 0.0, "states_at_fermi_level_with_spin_orbit_per_eV_per_atom": 0.66, "dimensions_of_bonding": 3, "is_polar": false, "nearest_neighbours_Å": {"Au–Al": 2.53, "Nb–Au": 2.95}, "neighbours": {"Nb": "6 Au at 2.95 Å, 6 Al at 2.95 Å and 2 Nb at 3.04 Å", "Au": "3 Al at 2.53 Å, 6 Nb at 2.95 Å and 2 Au at 3.04 Å", "Al": "3 Au at 2.53 Å, 6 Nb at 2.95 Å and 2 Al at 3.04 Å"}, "lowest_mixture_of_other_formulas": [{"formula": "Nb2AuAl3", "space_group": "P6_3/mmc", "share_of_atoms": 0.667, "formation_energy_eV_per_atom": -0.522, "structure_is_from": "OQMD"}, {"formula": "NbAu2", "space_group": "P6/mmm", "share_of_atoms": 0.333, "formation_energy_eV_per_atom": -0.168, "structure_is_from": "the Materials Project"}], "energy_above_that_mixture_meV_per_atom": 113}, "structure": {"cell": {"a": 4.385, "c": 3.038}, "sites": [["Nb", "1a", 0, 0, 0], ["Au", "1d", "1/3", "2/3", 0.5], ["Al", "1f", "2/3", "1/3", 0.5]], "relaxed_in": "r²SCAN", "before_relaxation": {"source": "a calculated one from the Alexandria database", "space_group": "P-6m2", "cell": {"a": 4.415, "c": 3.057}, "sites": [["Nb", "1a", 0, 0, 0], ["Au", "1d", "1/3", "2/3", 0.5], ["Al", "1f", "2/3", "1/3", 0.5]]}}, "notes_on_the_results": {"notes": ["Another structure of this formula, one built by analogy with a form of NbCuAl, in space group Amm2, lies 4 meV per atom above the crystal, which counts as a tie, and has nearly the same volume.", "No lower state came from starting with parallel or opposed spins."]}, "run_times": {"relaxation_and_ground_state": ["The learned potential PET-MAD, first guess at the structure, which DFT may not use (3 atoms): 13 s on 4 vCPUs (Intel Xeon).", "Our DFT code, r²SCAN single point, 8 runs: from 4 s (3 atoms, 768 k-points, light settings) to 23 s (6 atoms, 384 k-points, spin-polarised, light settings) on 4 vCPUs (Intel Xeon), summing to 96 s.", "Our DFT code, r²SCAN relaxation (3 atoms, 972 k-points, 5 steps): 8 s on 4 vCPUs (Intel Xeon).", "Our DFT code, r²SCAN relaxation (3 atoms, 4,950 k-points, 4 steps): 13 s on 16 vCPUs (Intel Xeon).", "Our DFT code, r²SCAN single point with band energies (3 atoms, 1,053 k-points, bands at 336 k-points): 12 s on 4 vCPUs (Intel Xeon).", "Our DFT code, r²SCAN single point with density of states (3 atoms, 3,211 k-points): 13 s on 4 vCPUs (Intel Xeon).", "Our DFT code, r²SCAN+SOC single point with density of states (3 atoms, 3,211 k-points): 15 s on 16 vCPUs (Intel Xeon).", "Together these used 17 vCPU-minutes."]}}